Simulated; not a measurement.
{"fragment": "O", "formula": "O", "covered_by": "tmm*, 2 in the cell, or 2.0 a nm²", "abbreviations": {"tmm": "trimethylenemethane, C4H6"}, "face": "Ru(0001)", "about": "Part of a network of reactions for the thermal atomic layer deposition of Ru on itself. The slab was cut from the crystal at rev-vdW-DF2's lattice (a = 2.711, c = 4.276 Å), and is 6.4 Å thick, with its lowest 50% of atoms held. In rev-vdW-DF2's tests of this slab with Cl, CO and an adatom, a finer k-mesh than the energies' moved an energy of adsorption by up to 0.01 eV (0.5%), a wider cell (where the site was the same) by 0.01 eV (0.6%), and more held layers by 0.07 eV (3.3%), where the percentages are of those energies' mean size.", "method": "Plane-wave PAW DFT in our DFT code. rev-vdW-DF2 made the structures and vibrations, from starts that learned potentials proposed, and r²SCAN+rVV10, optB88-vdW and RPBE are single points on those structures. optB88-vdW is close kin to rev-vdW-DF2, so their agreement shows little. RPBE has no dispersion, so it binds large fragments too weakly, to the slab and to each other. A star marks what is adsorbed. Energies are electronic, with no zero-point energy unless they say so. PET-MAD ran with D3 dispersion. The slab is Ru64, with its lowest 32 atoms held, in a cell of 1.02 nm² by 22.5 Å, with a dipole correction. Its k-mesh is 2×2 shifted for structures and 3×3 shifted for energies, which are extrapolated from a Gaussian smearing of 0.2 eV. Each energy had a search for lower electronic states. rev-vdW-DF2's also tested for a magnet, and the other methods have spin only where it found one. In a bond or a structure the slab's atoms are marked (s) and the layer's (l), and z is from the slab's highest atom under the layer alone. Atoms count as bonded within 1.22 times the sum of their covalent radii plus 0.1 Å, and hollows of different stacking aren't told apart. Wavenumbers are with the slab held still, so by the reduced mass the stretch of a bond to one of its atoms is too low, by up to about half where that atom is much the lighter. The layer is held still too, so the stretch of a heavy atom's bond to one of its light atoms can be several times too low. The layer's copies are spectators, and whatever the equation names is added to them. Every structure has that same count, which stay whole on the slab but are arranged anew, and its energy is taken against the layer alone, as its own search arranged it, which needn't be the lowest way. What is added can squeeze the spectators into the rest of a small cell, which can cost more than on a wide face at this coverage. Only a metal atom that is added, bare or in a complex, may bond to spectators, and not if one of its ligands is their like. Any other bond to one counts as another species, and so as another step. Whether such a layer would form, or last at a process's temperature, isn't tested here.", "the_layer_alone_in_rev-vdW-DF2": {"copies_by_their_bonds": {"C to 1 Ru (×3)": 2}}, "known_errors": ["Against 9 binding energies of H, O and small molecules on Ru, Rh and Ir, derived from measurements, the mean absolute error was 0.33 eV (29% of the mean size) in rev-vdW-DF2, 0.49 (43%) in r²SCAN+rVV10, 0.33 (29%) in optB88-vdW and 0.29 (25%) in RPBE. In rev-vdW-DF2, all of them were too strong. RPBE's error is mostly that of NH₃ and two alkanes, which it binds too weakly or not at all. In rev-vdW-DF2, 7 differences between them of over 0.2 eV (0.61 on average) were 25% off, and 100% had the right sign. So rev-vdW-DF2 missed our pass mark (0.2 eV and 25%, with differences under 50% off and 85% right in sign). Trends between faces are barely tested. No measured case had a halogen, a precursor or a large ligand, or was on Mo or a compound.", "That check is of clean faces. Among spectators only two values were checked, water's binding among O on Ru and CO's barrier to burning among O on Rh (with 0.44 of a layer, against the measured 0.5), and the mean absolute error was 0.18 eV (20% of the mean size) in rev-vdW-DF2, 0.33 (37%) in r²SCAN+rVV10, 0.18 (21%) in optB88-vdW and 0.27 (30%) in RPBE. These are too few for a pass.", "A lower arrangement may exist. A fragment that is no step's reactant has seldom had such a start.", "Of 161 random states and tops on covered faces, a search twice as long from another seed found one lower by over 0.1 eV for 29 (18%), by 1.12 eV at most, and only a higher one for 25. It found one for 1 of the 2 that had none.", "In 14 random cases with no spin in the narrower cells, VASP's r²SCAN+rVV10 gave the saddles' heights over their two ends within 0.008 eV of this program's on average (1.0% of their mean size), and 0.04 eV at worst."], "search": "The learned potential PET-MAD relaxed 56 starts, and then 32 changes to the lowest. Another learned potential relaxed the lowest again. DFT relaxed 3 of the proposed structures.", "reaction": "H2O(g) → O* + H2(g)", "its_energy_eV": {"covered": {"rev-vdW-DF2": -0.56, "r²SCAN+rVV10": -0.62, "optB88-vdW": -0.61, "RPBE": -0.08, "range": "0.54 eV, 116% of their mean size (0.06 eV without RPBE)", "signs": "agree"}, "clean": {"rev-vdW-DF2": -0.63, "r²SCAN+rVV10": -0.72, "optB88-vdW": -0.68, "RPBE": -0.18}}, "rise_from_the_clean_face_eV": {"rev-vdW-DF2": 0.08, "r²SCAN+rVV10": 0.1, "optB88-vdW": 0.07, "RPBE": 0.1, "range": "0.03 eV, of values near zero (0.03 eV without RPBE)", "signs": "agree"}, "in_rev-vdW-DF2": {"bonded": "O to 3 Ru", "bonded_on_the_clean_face": "O to 3 Ru", "bonds_to_the_slab_Å": {"O1–Ru(s)": [2.0, 2.0, 2.01]}, "bader_charge_e": -0.88, "work_function_eV": {"the_layer_alone": 4.29, "with_it": 4.34}, "wavenumbers_cm-1": "364 381 458", "to_the_nearest_spectators_Å": ["O1–C(l) 3.42", "O1–C(l) 4.36"], "structure_Å": "O1 0.00 0.00 1.16; Ru(s) -1.41 -0.83 -0.01; Ru(s) 0.00 1.64 0.02; Ru(s) 1.40 -0.83 -0.01; C(l) -0.01 -3.27 2.15; C(l) 4.16 -0.85 2.15"}, "run_times": ["a search for a fragment's layers with the learned potential PET-MAD (124 atoms): 1,843 s on 16 vCPUs (AMD EPYC).", "anneals by molecular dynamics, and relaxations with a learned potential, and not DFT (84 atoms): 95 s on one shared H100.", "relaxations with a learned potential, and not DFT, 2 runs (84 to 85 atoms): 1 to 2 s each on one shared H100.", "rev-vdW-DF2 relaxation of a slab in our DFT code, 7 runs (84 to 85 atoms): 69 to 245 s each on 16 vCPUs (AMD EPYC, Intel Xeon).", "rev-vdW-DF2 single point on a slab in our DFT code, with a search for lower electronic states, 4 runs (84 to 85 atoms): 44 to 492 s each on 16 vCPUs (AMD EPYC, Intel Xeon).", "a search for a fragment's poses with the learned potential PET-MAD (65 atoms): 27 s on 16 vCPUs (AMD EPYC).", "a search for a fragment's poses among spectators with the learned potential PET-MAD (85 atoms): 234 s on 16 vCPUs (Intel Xeon).", "r²SCAN+rVV10 single point on a slab in our DFT code, with a search for lower electronic states, 2 runs (84 to 85 atoms): 140 to 293 s each on 16 vCPUs (AMD EPYC, Intel Xeon).", "optB88-vdW single point on a slab in our DFT code, with a search for lower electronic states, 2 runs (84 to 85 atoms): 49 to 50 s each on 16 vCPUs (AMD EPYC).", "RPBE single point on a slab in our DFT code, with a search for lower electronic states, 2 runs (84 to 85 atoms): 44 to 137 s each on 16 vCPUs (AMD EPYC, Intel Xeon).", "rev-vdW-DF2 force constants of an adsorbate by finite differences in our DFT code (85 atoms): 78 s on 16 vCPUs (AMD EPYC)."]}